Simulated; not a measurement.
{"formula": "Ba3BPS7", "space_group": "Pnma", "property": "refractive index and optical absorption", "method": {"name": "r²SCAN+rVV10 by independent particles, moved to HSE06's gap, without excitons, local fields, phonons or spin–orbit coupling", "program": "dft", "known_error": "In our tests on 54 crystals with direct gaps over 1.2 eV, it missed the refractive index measured below the gap by 3% on average, while Abbe numbers were about a quarter too high, and absorption near the edge was often only half the measured."}, "notes": ["Local fields, which are strong in a molecule or a molecular ion, would lower the index most along its bonds, and can halve the birefringence.", "The onsets share the error of HSE06's gap. In our tests on 150 semiconductors to which it gave 1 to 4 eV, HSE06 missed the measured gap by 0.3 eV on average, and was up to about 1 eV too narrow in ionic ones.", "Coordinates of k are in the reciprocal axes of the conventional cell.", "The remaining notes are on the crystal's structure and ground state.", "The gap in r²SCAN+rVV10 is typically 20 to 30% too narrow, by our tests."], "structure": {"cell": {"a": 8.809, "b": 6.583, "c": 21.145}, "sites": [["Ba", "4c", 0.0054, 0.25, 0.1016], ["Ba", "4c", 0.4125, 0.25, 0.7753], ["Ba", "4c", 0.4891, 0.25, 0.076], ["B", "4c", 0.2599, 0.25, 0.2259], ["P", "4c", 0.2401, 0.25, 0.9433], ["S", "4c", 0.0939, 0.25, 0.8685], ["S", "4c", 0.2067, 0.25, 0.3094], ["S", "4c", 0.4655, 0.25, 0.9189], ["S", "8d", 0.213, 0.5023, 0.998], ["S", "8d", 0.2215, 0.5152, 0.6814]], "relaxed_in": "r²SCAN+rVV10", "starting_structure": "a measured one from the Crystallography Open Database"}, "values": {"refractive_index_at_long_wavelengths": 2.17, "electronic_permittivity": 4.73, "refractive_index_at_589_nm": 2.26, "refractive_index_at_589_nm_by_polarisation": {"along a": 2.18, "along b": 2.29, "along c": 2.29}, "birefringence_at_long_wavelengths": 0.094, "birefringence_at_589_nm": 0.109, "abbe_number": 20, "onset_of_direct_absorption_at_1_per_μm_eV": 3.69, "onset_above_band_gap_eV": 0.44, "onset_of_direct_absorption_at_10_per_μm_eV": 4.41, "direct_absorption_at_589_nm_per_μm": 0, "efficiency_of_an_ideal_solar_cell_0.5_μm_thick_by_direct_absorption_percent": 0.9}, "ground_state": {"method": "r²SCAN+rVV10", "program": "dft", "energy_above_hull_meV_per_atom": 0, "magnetic_order": "none"}, "notes_on_the_results": {"notes": ["Every transition is moved up by 0.72 eV, which makes the least direct gap 3.26 eV, as in HSE06. That is also its band gap.", "The transition across r²SCAN+rVV10's least direct gap, at a point near k = (0.19, 0, 0.01), is forbidden or nearly so: its Kane energy 2|p|²/m is under 0.01 eV. The first transition at that point whose mean Kane energy is 1 eV or more lies 1.23 eV higher.", "Direct absorption that is under 1 per μm, but can still matter in a thick piece, begins at the least direct gap of 3.26 eV.", "Some polarisation reaches 1 per μm at 3.39 eV, and at 3.93 eV all of them do, a spread of 0.54 eV. By axis, it is first reached at 3.86 eV along a, 3.39 eV along b and 3.93 eV along c. In between, the strongest absorption falls back to 0.84 per μm, at 3.55 eV.", "Up to 10 eV, the mean ε₂, smoothed, has a peak of 7.0 at 7.6 eV."]}, "run_times": {"this_property": ["HSE06 single point with band energies (48 atoms, 6 k-points, bands at 8 k-points): 83 s on 32 vCPUs (AMD EPYC).", "r²SCAN+rVV10 single point with independent-particle optics, 2 runs (48 atoms, 16 k-points): 63 s (1 k-point for the optics, 156 empty bands) and 22 min (281 empty bands) on 16 vCPUs (AMD EPYC).", "Together these used 6.8 vCPU-hours."]}}